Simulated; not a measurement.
{"material": "amorphous Si₀.₈Sr₀.₂O₁.₈ on 3C-SiC", "family": "amorphous insulators on silicon, germanium and other cubic channels", "design": {"channel": "3C-SiC", "host": "Si", "guest": "Sr", "share": 0.2, "nitrogen": 0}, "what": "one cell of amorphous Si₀.₈Sr₀.₂O₁.₈", "formula": "Sr8O72Si32", "method": "Quenched from the melt with the learned potential PET-MAD, which also gave the vibrations, and relaxed with its cell in r²SCAN (our DFT code). The gap with vibrations is from one snapshot, so its difference from the gap at rest is noisy. A gap is at Γ. It passes over one filled level for every 20 anions, and up to as many empty ones that are spread over fewer than ten atoms. The optical permittivity is from r²SCAN in VASP.", "check_against_measurements": {"summary": "This method failed its check, against internal photoemission from one group on 12 channels and photoemission from seven groups on silicon. Between channels, a change in the insulator's conduction edge over the channel's valence edge was 0.68 eV off (root mean square), where 0.5 was allowed and predicting no change gives 0.70. A change of insulator was 0.69 eV off for electrons, against 0.64, and 0.87 for holes, against 0.92. Without silica, both were about twice as far off as predicting no change. Against internal photoemission, the conduction edges of insulators other than silica lay 0.5 eV too low on silicon, on average, and 0.5 eV too high on germanium. Barriers for holes were 0.7 eV too high on average, and Al₂O₃'s and HfO₂'s on silicon 0.9 to 2.3 eV too high. Nine of the alloy channels weren't compared, SiGe among them. The channel's gap, which the barrier for electrons subtracts, is unchecked, as are the density, the permittivity and the bonds.", "properties": {}}, "caveats": ["By our own rule, a cell is partly crystallised if its cations' strongest Bragg peak is over half a perfect crystal's. Glassy ones have 0.15 to 0.4 of it, and some lie between.", "The hybrid's gaps of these glasses can miss those of real films by about 2 eV either way. Silica's is 9.9 eV against a measured 8.9 (Afanas'ev and Stesmans, 2000)."], "quench_ps": 13.8, "partly_crystallised": false, "density_g_cm3": 2.665, "optical_permittivity_zz": 2.304, "gap_ev": {"r2scan": 4.774, "hse06": 5.813, "dielectric_dependent_pbe0": 8.378, "dielectric_dependent_pbe0_with_vibrations": 7.87}, "cations": {"Si": {"anions_around": 4.0, "median_bond_angstrom": 1.627}, "Sr": {"anions_around": 5.625, "median_bond_angstrom": 2.577}}, "largest_force_left_ev_angstrom": 0.039, "structure_from_learned_potential": {"lattice_angstrom": [[11.921, 0.0, 0.0], [0.0, 11.921, 0.0], [0.0, 0.0, 11.921]], "sites_fractional": [["O", 0.3589, 0.2096, 0.3244], ["O", 0.8887, 0.1249, 0.615], ["O", 0.5837, 0.8892, 0.1357], ["O", 0.5258, 0.6801, 0.0915], ["Si", 0.1676, 0.127, 0.7378], ["Si", 0.6983, 0.1335, 0.3504], ["Si", 0.8591, 0.3183, 0.4001], ["Si", 0.2121, 0.9756, 0.1158], ["O", 0.3418, 0.3567, 0.0725], ["O", 0.8211, 0.7133, 0.6897], ["O", 0.1435, 0.3109, 0.0011], ["Si", 0.555, 0.27, 0.6626], ["O", 0.486, 0.0285, 0.2884], ["O", 0.8265, 0.8254, 0.4985], ["O", 0.6795, 0.8879, 0.6686], ["Sr", 0.9077, 0.9848, 0.4114], ["Si", 0.4384, 0.6357, 0.1906], ["O", 0.9642, 0.854, 0.1288], ["O", 0.8213, 0.1974, 0.3419], ["Si", 0.8604, 0.1396, 0.9359], ["O", 0.2551, 0.0867, 0.1829], ["Si", 0.8464, 0.4058, 0.1876], ["O", 0.4581, 0.1855, 0.7128], ["Si", 0.3096, 0.7942, 0.5175], ["O", 0.485, 0.0024, 0.8318], ["O", 0.0996, 0.6789, 0.1866], ["Si", 0.211, 0.3924, 0.0861], ["O", 0.3064, 0.9308, 0.0388], ["O", 0.3604, 0.6871, 0.8174], ["O", 0.7652, 0.5157, 0.729], ["O", 0.1312, 0.2496, 0.7859], ["O", 0.9581, 0.23, 0.9306], ["O", 0.6058, 0.6438, 0.417], ["Si", 0.0604, 0.3114, 0.2735], ["O", 0.0037, 0.6443, 0.8773], ["O", 0.4475, 0.7913, 0.4981], ["O", 0.9938, 0.862, 0.916], ["O", 0.5252, 0.3299, 0.5503], ["O", 0.5585, 0.3336, 0.0038], ["Si", 0.4095, 0.1126, 0.8214], ["Si", 0.6917, 0.3184, 0.0053], ["Si", 0.7932, 0.2232, 0.629], ["O", 0.4757, 0.1892, 0.1361], ["Sr", 0.0543, 0.7462, 0.5213], ["O", 0.8191, 0.3019, 0.7385], ["O", 0.1939, 0.1215, 0.6051], ["O", 0.2714, 0.7002, 0.6121], ["O", 0.7373, 0.7207, 0.1578], ["Si", 0.8463, 0.5867, 0.6427], ["O", 0.5897, 0.2176, 0.323], ["Si", 0.2528, 0.6798, 0.7451], ["Si", 0.7314, 0.3977, 0.7822], ["Sr", 0.8026, 0.674, 0.345], ["O", 0.2425, 0.0458, 0.4056], ["O", 0.9841, 0.7981, 0.3353], ["O", 0.6046, 0.8597, 0.3603], ["O", 0.4439, 0.7327, 0.2873], ["Si", 0.1923, 0.6478, 0.0924], ["Si", 0.4739, 0.1633, 0.2674], ["O", 0.9784, 0.5594, 0.6781], ["Sr", 0.5631, 0.4443, 0.3918], ["Si", 0.0563, 0.8043, 0.2233], ["O", 0.9544, 0.3179, 0.1869], ["Si", 0.7957, 0.8337, 0.6283], ["O", 0.8416, 0.5709, 0.5129], ["O", 0.9938, 0.3411, 0.3925], ["O", 0.1504, 0.775, 0.7745], ["Sr", 0.5381, 0.9865, 0.5677], ["O", 0.6649, 0.1813, 0.6499], ["O", 0.7378, 0.1938, 0.9647], ["O", 0.0221, 0.4269, 0.8536], ["Si", 0.6332, 0.7666, 0.0907], ["Si", 0.08, 0.7602, 0.889], ["O", 0.8077, 0.3102, 0.5243], ["O", 0.7984, 0.4128, 0.3214], ["Si", 0.5267, 0.747, 0.3928], ["O", 0.8734, 0.5254, 0.1432], ["O", 0.1815, 0.5193, 0.0491], ["O", 0.1668, 0.7348, 0.9895], ["Si", 0.4407, 0.2712, 0.0344], ["Si", 0.2423, 0.1355, 0.3069], ["Sr", 0.8181, 0.6298, 0.9871], ["Si", 0.0658, 0.304, 0.8916], ["Si", 0.9863, 0.9423, 0.0286], ["Si", 0.1949, 0.007, 0.5267], ["O", 0.6947, 0.0684, 0.4649], ["O", 0.7435, 0.4133, 0.9188], ["O", 0.224, 0.7751, 0.4204], ["O", 0.6607, 0.7832, 0.9591], ["Si", 0.0501, 0.5437, 0.7914], ["O", 0.2775, 0.0817, 0.801], ["O", 0.1632, 0.3796, 0.2149], ["Si", 0.593, 0.9481, 0.2568], ["O", 0.3201, 0.6646, 0.1266], ["O", 0.8816, 0.0311, 0.0166], ["O", 0.0981, 0.0148, 0.0445], ["O", 0.6041, 0.3577, 0.7588], ["Si", 0.9295, 0.037, 0.7144], ["O", 0.2952, 0.9226, 0.5744], ["O", 0.4066, 0.1981, 0.9275], ["O", 0.1595, 0.8921, 0.2127], ["O", 0.7006, 0.0352, 0.252], ["Sr", 0.4203, 0.8126, 0.9474], ["O", 0.8431, 0.0765, 0.8155], ["O", 0.1805, 0.5615, 0.7628], ["Sr", 0.6751, 0.9528, 0.8593], ["O", 0.4606, 0.5144, 0.2366], ["O", 0.0555, 0.0506, 0.7593], ["O", 0.0723, 0.9546, 0.5229], ["O", 0.8984, 0.911, 0.6852], ["O", 0.1185, 0.1943, 0.3098], ["O", 0.7429, 0.3406, 0.1268]]}, "structure_after_r2scan": {"lattice_angstrom": [[11.581, 0.211, 0.324], [0.211, 11.957, 0.242], [0.324, 0.242, 12.401]], "sites_fractional": [["O", 0.343, 0.2012, 0.3038], ["O", 0.9103, 0.1501, 0.6214], ["O", 0.6191, 0.8994, 0.1454], ["O", 0.524, 0.7045, 0.1018], ["Si", 0.1761, 0.128, 0.7326], ["Si", 0.6679, 0.1237, 0.3825], ["Si", 0.8437, 0.31, 0.4034], ["Si", 0.2217, 0.9606, 0.1105], ["O", 0.3384, 0.3451, 0.0762], ["O", 0.8513, 0.7306, 0.6825], ["O", 0.1541, 0.3109, 0.9837], ["Si", 0.5645, 0.2813, 0.6653], ["O", 0.487, 0.0223, 0.2798], ["O", 0.8305, 0.8553, 0.5043], ["O", 0.671, 0.8744, 0.6797], ["Sr", 0.9261, 0.993, 0.392], ["Si", 0.4364, 0.6398, 0.1927], ["O", 0.958, 0.8638, 0.1339], ["O", 0.7956, 0.1832, 0.3899], ["Si", 0.8647, 0.1483, 0.934], ["O", 0.2627, 0.062, 0.1821], ["Si", 0.8303, 0.3875, 0.1863], ["O", 0.471, 0.1994, 0.73], ["Si", 0.3, 0.7936, 0.5144], ["O", 0.4969, 0.0015, 0.8291], ["O", 0.0845, 0.6738, 0.1765], ["Si", 0.2036, 0.3824, 0.0774], ["O", 0.3215, 0.9173, 0.0335], ["O", 0.3778, 0.7104, 0.7859], ["O", 0.7663, 0.5371, 0.723], ["O", 0.1371, 0.2513, 0.7772], ["O", 0.965, 0.2353, 0.9288], ["O", 0.5971, 0.6274, 0.4152], ["Si", 0.0388, 0.2829, 0.2563], ["O", 0.0052, 0.6483, 0.8773], ["O", 0.4413, 0.7828, 0.495], ["O", 0.9952, 0.8626, 0.9263], ["O", 0.5273, 0.3356, 0.5555], ["O", 0.5494, 0.3353, 0.9871], ["Si", 0.4188, 0.1154, 0.827], ["Si", 0.6861, 0.3301, 0.9971], ["Si", 0.8112, 0.2498, 0.6345], ["O", 0.4892, 0.1861, 0.1315], ["Sr", 0.0414, 0.7462, 0.5163], ["O", 0.8329, 0.3265, 0.7365], ["O", 0.2021, 0.1211, 0.603], ["O", 0.2555, 0.7011, 0.6081], ["O", 0.7419, 0.7044, 0.1631], ["Si", 0.8627, 0.6015, 0.6442], ["O", 0.576, 0.2126, 0.3206], ["Si", 0.2589, 0.6906, 0.7389], ["Si", 0.7326, 0.4175, 0.777], ["Sr", 0.7929, 0.689, 0.3572], ["O", 0.2339, 0.0427, 0.4056], ["O", 0.9806, 0.7983, 0.3315], ["O", 0.6053, 0.838, 0.3528], ["O", 0.4301, 0.723, 0.2948], ["Si", 0.1895, 0.6409, 0.0903], ["Si", 0.4706, 0.1571, 0.2583], ["O", 0.9941, 0.564, 0.6829], ["Sr", 0.5472, 0.4339, 0.3855], ["Si", 0.0498, 0.7999, 0.2174], ["O", 0.9241, 0.278, 0.1859], ["Si", 0.799, 0.8495, 0.6309], ["O", 0.8691, 0.5976, 0.5175], ["O", 0.9812, 0.3228, 0.373], ["O", 0.1549, 0.784, 0.7799], ["Sr", 0.5029, 0.9618, 0.6115], ["O", 0.6847, 0.1995, 0.6538], ["O", 0.7405, 0.2066, 0.9672], ["O", 0.0293, 0.4328, 0.8528], ["Si", 0.6457, 0.7728, 0.0992], ["Si", 0.0831, 0.7602, 0.8921], ["O", 0.8182, 0.3354, 0.5284], ["O", 0.7753, 0.391, 0.3161], ["Si", 0.5175, 0.7344, 0.3902], ["O", 0.8889, 0.4977, 0.1463], ["O", 0.1807, 0.5141, 0.0515], ["O", 0.1721, 0.7257, 0.985], ["Si", 0.441, 0.2617, 0.0319], ["Si", 0.2348, 0.1167, 0.2961], ["Sr", 0.8268, 0.6128, 0.0042], ["Si", 0.0739, 0.3065, 0.883], ["Si", 0.9893, 0.9448, 0.0299], ["Si", 0.189, 0.0106, 0.5288], ["O", 0.6146, 0.0683, 0.488], ["O", 0.739, 0.4257, 0.9097], ["O", 0.2173, 0.7846, 0.421], ["O", 0.678, 0.7864, 0.9707], ["Si", 0.0599, 0.5509, 0.7938], ["O", 0.2889, 0.0839, 0.7936], ["O", 0.1389, 0.3548, 0.1951], ["Si", 0.604, 0.9434, 0.2663], ["O", 0.315, 0.6584, 0.1308], ["O", 0.8851, 0.0382, 0.0128], ["O", 0.1073, 0.0077, 0.0432], ["O", 0.6078, 0.3757, 0.7496], ["Si", 0.9352, 0.0525, 0.7146], ["O", 0.2881, 0.9187, 0.5721], ["O", 0.4047, 0.1831, 0.9382], ["O", 0.1636, 0.874, 0.2027], ["O", 0.7091, 0.0252, 0.2941], ["Sr", 0.4368, 0.8015, 0.9339], ["O", 0.8492, 0.0954, 0.8176], ["O", 0.1962, 0.5704, 0.7741], ["Sr", 0.6976, 0.9481, 0.8536], ["O", 0.4693, 0.5157, 0.2264], ["O", 0.0639, 0.0498, 0.7585], ["O", 0.0616, 0.9652, 0.5329], ["O", 0.8807, 0.9352, 0.6957], ["O", 0.0992, 0.163, 0.2897], ["O", 0.7216, 0.3572, 0.1163]]}, "run_times": ["r²SCAN and HSE06 on the channel's crystal in our DFT code (8 atoms): 9 s on 16 vCPUs (AMD EPYC).", "melt, quench and vibrations of the glass with PET-MAD, 6 runs (112 atoms): 2,653 to 2,902 s each on 4 vCPUs (AMD EPYC).", "r²SCAN relaxation of the glass in our DFT code, 6 runs (112 atoms): 242 to 534 s each on 16 vCPUs (AMD EPYC, Intel Xeon).", "levels of the glass in our DFT code, once with HSE06 and twice with dielectric-dependent PBE0, 6 runs (112 atoms): 227 to 497 s each on 16 vCPUs (AMD EPYC, Intel Xeon).", "melt and quench of the insulator on the channel with PET-MAD, 10 runs (234 atoms): 713 to 1,819 s each on 16 vCPUs (AMD EPYC, Intel Xeon).", "r²SCAN relaxation of the stack in our DFT code, 10 runs (234 atoms): 74 to 204 s each on 16 vCPUs (AMD EPYC, Intel Xeon)."]}